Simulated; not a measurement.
{"formula": "Si2TeSe3", "space_group": "Cm", "property": "Seebeck coefficient against doping and temperature", "of": {"carriers": "electrons"}, "method": {"name": "Boltzmann equation at a constant relaxation time, on r²SCAN's bands with spin–orbit coupling and without rVV10", "program": "The DFT code and BoltzTraP2 26.3.1"}, "notes": ["BoltzTraP2 interpolated the bands from 214 k-points that symmetry leaves distinct, and misses further points near the edges by about 1 meV.", "Each mass is that of one parabolic band with as many electrons and the same conductivity or Seebeck coefficient.", "The values without an axis are for grains of all orientations side by side. In so low a symmetry the axes are the conductivity's principal ones, which are found anew at each doping and temperature.", "While one sign of carrier conducts, the coefficient depends on how the relaxation time changes with energy, and not on its length. The second set of values has scattering in proportion to the density of states, which in doped crystals missed measurements by more, nearly always falling short, and sometimes had the wrong sign.", "Doping only moves the Fermi level in the static crystal's bands, which is crude at 10²¹ per cm³. Phonon drag and polarons are left out, and whether the crystal can be so doped or so heated isn't calculated.", "The remaining notes are on the crystal's structure and ground state.", "The gap in r²SCAN+rVV10 is typically 20 to 30% too narrow, by our tests."], "caution": "Some of these results are doubtful; see the notes after them.", "structure": {"cell": {"a": 11.356, "b": 5.985, "c": 6.254, "beta": 122.02}, "sites": [["Si", "4b", 0, 0.2455, 0], ["Te", "2a", 0.3642, 0, 0.6309], ["Se", "2a", 0.1269, 0, 0.9208], ["Se", "2a", 0.6197, 0, 0.3191], ["Se", "2a", 0.88, 0, 0.0957]], "relaxed_in": "r²SCAN+rVV10", "starting_structure": "a calculated one from the Open Quantum Materials Database"}, "values": {"net_doping_per_cm3": [1e+18, 1e+19, 1e+20, 1e+21], "seebeck_coefficient_microvolt_per_K": {"300 K": [-439, -246, -89, -33], "600 K": [-533, -336, -157, -63], "900 K": [-594, -397, -210, -89]}, "seebeck_coefficient_with_scattering_by_density_of_states_microvolt_per_K": {"300 K": [-388, -199, -56, 2], "600 K": [-477, -282, -106, -6], "900 K": [-528, -331, -145, -18]}, "seebeck_coefficient_by_axis_microvolt_per_K": {"best conducting": {"300 K": [-440, -247, -90, -33], "600 K": [-535, -339, -160, -63], "900 K": [-597, -400, -214, -88]}, "second": {"300 K": [-438, -245, -86, -17], "600 K": [-527, -331, -149, -90], "900 K": [-579, -382, -193, -119]}, "third": {"300 K": [-440, -247, -90, -50], "600 K": [-537, -341, -163, -36], "900 K": [-608, -411, -228, -56]}}, "conductivity_over_relaxation_time_1e18_per_ohm_m_s": {"300 K": [0.045, 0.45, 4.2, 32], "600 K": [0.043, 0.42, 4.1, 32], "900 K": [0.04, 0.4, 3.8, 31]}, "conductivity_over_relaxation_time_by_axis_1e18_per_ohm_m_s": {"best conducting": {"300 K": [0.066, 0.66, 6.3, 51], "600 K": [0.063, 0.63, 6.1, 50], "900 K": [0.06, 0.6, 5.8, 48]}, "second": {"300 K": [0.044, 0.44, 4.1, 23], "600 K": [0.041, 0.41, 3.8, 23], "900 K": [0.037, 0.37, 3.4, 24]}, "third": {"300 K": [0.024, 0.24, 2.3, 22], "600 K": [0.023, 0.23, 2.3, 22], "900 K": [0.023, 0.23, 2.3, 20]}}, "undoped_seebeck_coefficient_microvolt_per_K": {"900 K": -438}, "undoped_seebeck_coefficient_with_scattering_by_density_of_states_microvolt_per_K": {"900 K": -822}, "undoped_seebeck_coefficient_by_axis_microvolt_per_K": {"best conducting": {"900 K": -665}, "second": {"900 K": -440}, "third": {"900 K": -56}}, "undoped_conductivity_over_relaxation_time_1e18_per_ohm_m_s": {"900 K": 0.00064}, "undoped_conductivity_over_relaxation_time_by_axis_1e18_per_ohm_m_s": {"best conducting": {"900 K": 0.00082}, "second": {"900 K": 0.00061}, "third": {"900 K": 0.00049}}, "undoped_carriers_of_each_sign_per_cm3": {"900 K": 1.2e+16}, "fermi_level_above_the_conduction_band_bottom_eV": {"300 K": [-0.07, 0.0, 0.11, 0.43], "600 K": [-0.19, -0.07, 0.09, 0.41], "900 K": [-0.34, -0.16, 0.05, 0.39]}, "conductivity_mass_in_electron_masses": {"300 K": [0.63, 0.63, 0.66, 0.88], "600 K": [0.66, 0.67, 0.69, 0.89], "900 K": [0.71, 0.71, 0.73, 0.92]}, "seebeck_mass_in_electron_masses": {"300 K": [0.66, 0.66, 0.68, 1.1], "600 K": [0.68, 0.68, 0.7, 1.1], "900 K": [0.73, 0.73, 0.76, 1.0]}, "highest_power_factor_over_relaxation_time_1e10_W_per_m_K2_s": {"300 K": 3.6, "600 K": 13, "900 K": 24}, "doping_at_that_power_factor_per_cm3": {"300 K": 5e+19, "600 K": 1e+21, "900 K": 1e+21}, "seebeck_coefficient_at_that_power_factor_microvolt_per_K": {"300 K": -133, "600 K": -63, "900 K": -89}, "with_a_coefficient_of_at_least_100_microvolt_per_K": {"highest_power_factor_over_relaxation_time_1e10_W_per_m_K2_s": {"600 K": 10, "900 K": 23}, "doping_at_that_power_factor_per_cm3": {"600 K": 2e+20, "900 K": 7e+20}, "seebeck_coefficient_at_that_power_factor_microvolt_per_K": {"600 K": -119, "900 K": -101}}, "gap_of_these_bands_eV": 1.52}, "ground_state": {"method": "r²SCAN+rVV10", "program": "dft", "energy_above_hull_meV_per_atom": 31, "magnetic_order": "none"}, "notes_on_the_results": {"notes": ["The bands have a gap of 1.52 eV, against a gap of 1.52 eV without spin–orbit coupling.", "Within 0.3 eV of their bottom, the conduction bands have minima at the zone-boundary point k = (1, 0, 0) (one valley). Here k is in the reciprocal axes of the conventional cell. Valleys with a barrier of under 15 meV between them count as one.", "The undoped values hang on the gap, and the coefficient above all on the assumption that electrons and holes have the same relaxation time. At 900 K they hold only for a perfect crystal, since a real one's defects can outnumber so few carriers. At 900 K the coefficient can be tens of μV/K off, since the sums count no state over 18 kT from the Fermi level. At 300 and 600 K the gap is too wide for the sums to give them.", "The highest power factor is sought among the dopings of 10¹⁷ to 10²¹ per cm³ that give the coefficient the carriers' own sign, and leave the Fermi level within 0.5 eV of the gap. At 600 and 900 K it is still rising at one of those limits. At 600 and 900 K its coefficient is under 100 μV/K in size, so the carriers' own conduction of heat would leave a poor thermoelectric."], "on_the_method": {"known_error": "In our only tests with gaps over 1 eV in r²SCAN, on three oxides and TiCoSb, whose gaps reach 2.2 eV, it fell short of all 14 measured coefficients, typically by a third."}}, "run_times": {"this_property": ["r²SCAN single point, 2 runs (6 atoms): 9 s (48 k-points) and 19 s (240 k-points) on 4 vCPUs (AMD EPYC).", "r²SCAN single point with band energies, 2 runs (6 atoms, 48 k-points): 10 s (bands at 15 k-points) and 22 s (bands at 116 k-points) on 4 vCPUs (AMD EPYC).", "r²SCAN+SOC single point with band energies, 2 runs (6 atoms, 48 k-points): 16 s (bands at 69 k-points) and 49 s (bands at 169 k-points) on 16 vCPUs (AMD EPYC).", "r²SCAN+SOC single point with band energies (6 atoms, 48 k-points, bands at 12 k-points): 24 s on 4 vCPUs (AMD EPYC).", "BoltzTraP2, band interpolation and Boltzmann transport (6 atoms, 12 bands, 214 irreducible k-points): 8 s on 4 vCPUs (AMD EPYC).", "BoltzTraP2, band interpolation and search for valleys (6 atoms, 12 bands, 214 irreducible k-points): 3 s on 4 vCPUs (AMD EPYC).", "Together these used 24 vCPU-minutes."]}}